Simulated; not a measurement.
{"material": "amorphous La₄₀Hf₃₃Al₂₇ oxide", "family": "amorphous high-κ oxides", "design": {"base": "La", "second": "Hf", "second_percent": 33, "third": "Al", "third_percent": 27, "fourth": null, "fourth_percent": 0, "nitrogen": 0}, "nominal_atomic_percent": {"Al": 10.13, "Hf": 12.38, "La": 15.01, "O": 62.48}, "method": "One cell of this glass, which learned potentials quenched from the melt and DFT then relaxed. One cell's values scatter about the glass's. Springs kept the hot anions from pairing. So fast a quench leaves more disorder than a real glass has, and the composition may really crystallise or unmix. VASP then calculated the cells in r²SCAN+rVV10 at one k-point, without spin. A cell counts as relaxed if no force is over 0.15 eV/Å. A learned potential proposes how the ions follow a strain or a field, and directions in which it slides are pinned. That can leave one cell's modulus a fifth too high. The moduli are Voigt's averages, an upper bound. Neighbours are counted within 1.32 times the cation's usual distance to its three nearest anions, and their means are over the cations. The mean bond length averages each kind of bond's median. The formation energy is from the elements' crystals and molecules, whose runs had their own cutoff and k-meshes, with no correction. The electrons' responses are plain r²SCAN's. The spectrum is of independent electrons on a finer mesh, with the empty bands raised by HSE06's shift. Tauc's line is fitted where α is 30,000 to 200,000 per cm, and no gap is given where it ends well below the cells' lowest transitions. The index is at 633 nm, from ε∞ in a finite field, with that spectrum's dispersion.", "check_against_measurements": {"summary": "Against measurements on dense films and bulk glasses of oxides and oxynitrides, this method's mean error, and its root-mean-square error in a change, were: density 1% low and 5% (45 cases); Young's modulus 18% low and 21% (29 cases); index 1% high and 3% (34 cases); dielectric constant κ 3% low and 37% (76 cases); Tauc gap 13% low and 23% (31 cases, and 1 with no value). Over amorphous materials of all sorts, they were 1% high and 2% for 50 bond lengths, and 1% high and 13% for 53 coordination numbers. No formation energy or thermal conductivity was compared.", "properties": {"density": {"bar": "met", "least_change_taken_as_resolved": "12%"}, "Young's modulus": {"bar": "missed, with an error in a change of 21% (23% among films), against a bar of 11% and 64% for predicting no change", "least_change_taken_as_resolved": "26%"}, "refractive index": {"bar": "missed, with an error in a change of 4.1% among films, against a bar of 3.5% and 19% for predicting no change", "least_change_taken_as_resolved": "7%"}, "dielectric constant κ": {"bar": "missed, with an error in a change of 37% (45% among films), against a bar of 15% and 90% for predicting no change", "least_change_taken_as_resolved": "57%"}, "Tauc gap": {"bar": "missed, with an error in a change of 23%, against a bar of 9% and 39% for predicting no change", "least_change_taken_as_resolved": "26%"}, "mean bond length": {"bar": "missed, with an error in a change of 2.7% among films, against a bar of 2% and 22% for predicting no change", "least_change_taken_as_resolved": "4%"}, "mean coordination number": {"bar": "missed, with an error in a change of 13% (15% among films), against a bar of 10% and 69% for predicting no change", "least_change_taken_as_resolved": "17%"}}}, "known_limit": "In the comparison with measurements, five of nine films with much La or Zr had a calculated κ of 1.6 to 1.8 times the measured one, though two of LaLuO₃ had a third too little. So a rise in κ that comes from adding either may not be real.", "atoms_in_the_cell": {"Al": 10, "Hf": 12, "La": 16, "O": 63}, "density_g_per_cm3": 6.515, "youngs_modulus_gpa": 94.028, "mean_coordination": 5.947, "mean_bond_length_angstrom": 2.236, "formation_energy_ev_per_atom": -3.622, "static_dielectric_constant": 18.857, "refractive_index": 1.968, "tauc_gap_ev": 5.504, "bulk_modulus_gpa": 85.827, "shear_modulus_gpa": 35.687, "electronic_dielectric_constant": 3.771, "hse06_gap_between_levels_at_gamma_ev": 5.281, "failures": [], "structure_from_the_learned_potential": {"cubic_cell_side_angstrom": 11.339, "positions_angstrom": {"Al": [[6.832, 7.769, 9.409], [8.416, 5.19, 2.355], [0.382, 0.134, 2.131], [5.368, 1.662, 10.709], [6.551, 1.284, 6.383], [11.276, 5.861, 2.209], [7.419, 3.919, 4.891], [0.16, 4.913, 4.824], [5.093, 5.952, 2.633], [5.676, 10.001, 6.925]], "Hf": [[3.364, 0.142, 1.502], [7.779, 11.05, 9.439], [0.952, 3.849, 7.363], [8.467, 10.036, 5.966], [8.813, 2.219, 0.642], [6.979, 4.873, 11.082], [2.251, 11.029, 4.427], [3.463, 1.382, 7.753], [0.778, 7.614, 9.281], [11.074, 4.628, 10.202], [6.17, 6.822, 6.121], [8.758, 10.752, 1.964]], "La": [[0.194, 10.76, 7.185], [0.381, 1.037, 10.233], [5.9, 9.208, 0.375], [5.765, 2.033, 2.559], [3.632, 6.052, 9.16], [2.075, 3.486, 1.338], [10.445, 8.325, 3.991], [9.337, 2.34, 7.875], [3.258, 9.686, 9.29], [2.447, 8.132, 1.539], [2.632, 7.718, 5.564], [3.814, 4.025, 5.176], [9.863, 1.841, 4.231], [6.003, 3.776, 8.123], [9.379, 6.404, 7.329], [5.783, 9.194, 3.738]], "O": [[9.982, 2.757, 10.394], [7.642, 9.182, 10.078], [10.358, 1.393, 1.723], [2.387, 0.481, 9.193], [0.482, 0.606, 3.861], [7.795, 4.256, 9.36], [0.393, 4.421, 3.146], [11.002, 3.463, 5.731], [5.264, 10.958, 2.136], [1.217, 3.292, 10.572], [10.437, 4.413, 8.187], [9.608, 0.406, 6.225], [10.618, 10.067, 1.856], [6.711, 2.592, 0.217], [1.708, 5.143, 5.709], [4.701, 7.571, 1.917], [7.951, 1.317, 2.492], [7.276, 9.943, 7.671], [4.154, 1.851, 0.68], [10.586, 6.338, 5.304], [8.768, 4.303, 0.849], [5.847, 3.651, 4.203], [1.062, 9.426, 5.247], [8.62, 4.027, 3.652], [2.295, 0.468, 6.263], [5.951, 0.02, 10.445], [7.071, 6.779, 10.825], [8.504, 0.275, 0.038], [3.545, 9.433, 4.23], [8.939, 10.443, 4.011], [1.865, 10.319, 2.388], [1.321, 5.374, 8.877], [2.883, 3.313, 7.328], [7.488, 8.251, 5.248], [10.421, 6.646, 9.584], [1.519, 1.074, 1.032], [4.525, 10.944, 7.754], [0.632, 9.576, 9.237], [2.219, 7.505, 10.604], [0.901, 7.172, 2.959], [4.688, 2.206, 9.209], [7.194, 7.031, 7.9], [9.69, 0.226, 8.939], [7.521, 9.249, 1.998], [4.704, 5.587, 6.973], [5.175, 4.745, 10.181], [5.141, 6.508, 4.352], [0.474, 5.417, 0.619], [3.372, 1.141, 3.366], [6.387, 11.03, 5.568], [3.515, 9.889, 0.264], [7.472, 5.188, 6.081], [3.782, 4.745, 2.52], [0.39, 1.993, 7.956], [4.973, 8.501, 6.377], [5.066, 8.095, 9.512], [2.224, 7.796, 7.825], [7.174, 1.299, 8.07], [9.64, 6.43, 2.498], [6.67, 5.406, 1.965], [7.774, 2.399, 5.721], [5.024, 2.137, 6.414], [9.949, 8.893, 6.571]]}}, "structure_relaxed_by_dft": {"cubic_cell_side_angstrom": 11.287, "positions_angstrom": {"Al": [[6.862, 7.904, 9.23], [8.432, 5.188, 2.259], [0.381, 0.151, 2.142], [5.357, 1.686, 10.667], [6.506, 1.225, 6.334], [11.269, 5.853, 2.273], [7.415, 3.87, 4.797], [0.151, 4.85, 4.858], [5.098, 5.891, 2.558], [5.611, 9.853, 6.983]], "Hf": [[3.352, 0.158, 1.508], [7.766, 11.021, 9.433], [0.975, 3.897, 7.458], [8.41, 9.966, 6.002], [8.697, 2.191, 0.714], [6.919, 4.954, 10.953], [2.249, 10.97, 4.43], [3.443, 1.37, 7.746], [0.797, 7.486, 9.286], [10.564, 4.581, 10.397], [6.198, 6.737, 6.007], [8.706, 10.673, 1.988]], "La": [[0.219, 10.617, 7.211], [0.301, 1.028, 10.204], [5.889, 9.121, 0.358], [5.688, 2.044, 2.568], [3.748, 6.187, 8.978], [2.016, 3.521, 1.252], [10.372, 8.302, 4.02], [9.352, 2.314, 7.784], [3.168, 9.689, 9.292], [2.446, 8.094, 1.551], [2.564, 7.64, 5.514], [3.731, 3.893, 5.128], [9.822, 1.78, 4.228], [6.036, 3.741, 8.02], [9.347, 6.325, 7.334], [5.767, 9.137, 3.747]], "O": [[9.721, 2.606, 10.325], [7.733, 9.167, 10.099], [10.286, 1.381, 1.763], [2.369, 0.545, 9.222], [0.504, 0.63, 3.865], [7.843, 4.376, 9.278], [0.389, 4.372, 3.172], [10.863, 3.474, 5.817], [5.236, 10.918, 2.157], [0.914, 3.374, 10.509], [10.437, 4.377, 8.327], [9.59, 0.352, 6.21], [10.579, 10.015, 1.884], [6.688, 2.657, 0.216], [1.711, 5.059, 5.694], [4.687, 7.495, 1.831], [7.859, 1.268, 2.511], [7.211, 9.757, 7.73], [4.124, 1.867, 0.662], [10.575, 6.304, 5.329], [8.899, 4.41, 0.683], [5.811, 3.705, 4.164], [1.02, 9.393, 5.196], [8.567, 3.944, 3.49], [2.282, 0.436, 6.272], [5.957, 0.052, 10.436], [6.889, 6.857, 10.677], [8.474, 0.285, 0.078], [3.504, 9.353, 4.185], [8.873, 10.384, 4.032], [1.857, 10.301, 2.383], [1.475, 5.571, 8.604], [2.884, 3.29, 7.333], [7.527, 8.172, 5.205], [10.336, 6.579, 9.624], [1.498, 1.111, 1.043], [4.487, 10.888, 7.725], [0.625, 9.487, 9.309], [2.305, 7.456, 10.552], [0.966, 7.121, 3.053], [4.73, 2.199, 9.141], [7.156, 6.947, 7.828], [9.665, 0.183, 8.888], [7.49, 9.157, 2.007], [4.727, 5.486, 6.84], [5.165, 4.73, 10.04], [5.201, 6.503, 4.235], [0.434, 5.458, 0.651], [3.384, 1.173, 3.395], [6.367, 10.885, 5.616], [3.519, 9.848, 0.3], [7.525, 5.112, 6.012], [3.785, 4.689, 2.41], [0.398, 1.977, 7.958], [4.97, 8.382, 6.298], [5.104, 8.276, 9.283], [2.174, 7.967, 7.74], [7.164, 1.248, 7.997], [9.624, 6.428, 2.523], [6.69, 5.364, 1.85], [7.715, 2.337, 5.627], [4.991, 2.097, 6.343], [9.89, 8.811, 6.609]]}}, "run_times": ["melt and quench on the learned potential PET-MAD-S 1.6 (with VASP's single points, to correct its pressure), 6 runs (96 to 101 atoms): 4,398 to 8,342 s each on 4 vCPUs (AMD EPYC, Intel Xeon).", "r²SCAN+rVV10 relaxation in VASP, 6 runs (96 to 101 atoms): 394 to 8,516 s each on 16 vCPUs (AMD EPYC, Intel Xeon).", "r²SCAN response to a field in VASP, 4 runs (96 to 101 atoms): 1,276 to 2,380 s each on 16 vCPUs (AMD EPYC, Intel Xeon).", "r²SCAN+rVV10 force constants in VASP, 4 runs (96 to 101 atoms): 820 to 1,933 s each on 16 vCPUs (AMD EPYC, Intel Xeon).", "r²SCAN+rVV10 elastic constants in VASP, 6 runs (96 to 101 atoms): 1,399 to 3,289 s each on 16 vCPUs (AMD EPYC, Intel Xeon).", "HSE06 levels in VASP, 4 runs (96 to 101 atoms): 340 to 584 s each on 16 vCPUs (AMD EPYC, Intel Xeon).", "r²SCAN optical spectrum in VASP, 4 runs (96 to 101 atoms): 788 to 1,396 s each on 16 vCPUs (AMD EPYC, Intel Xeon)."]}